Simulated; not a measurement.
{"formula": "Na4AuPu3S8", "space_group": "C2/m", "property": "electric field gradients and quadrupole couplings", "method": {"name": "r²SCAN", "program": "dft", "known_error": "These runs use the DFT code's usual PAW data, as the ground state did."}, "notes": ["The gradients are for atoms at rest. Vzz is the tensor's principal value of largest size. A coupling is the size of eQVzz/h, for the isotope's tabulated quadrupole moment Q (Stone, IAEA, INDC(NDS)-0833, 2021). A site's number counts its element's sites in the structure's order.", "Spin–orbit coupling is left out, which can move the gradients at and beside Au and Pu. In our tests it moved some heavy elements' by next to nothing, and Bi's in Bi₂Se₃ by over half.", "The gradients are those of the magnetic state, whose order, uneven filling of the orbitals or slight distortion can give a site a gradient or an asymmetry that the structure's symmetry forbids. Where it makes a site's atoms differ, the largest is given. An NQR line leaves out the hyperfine field of that order, which would split it.", "The remaining notes are on the crystal's structure and ground state.", "A partly filled 5f shell has several states in r²SCAN, and a calculation can end in one that is up to 0.1 eV per atom above the lowest, with another gap and another ranking of the magnetic orders.", "r²SCAN puts the filled 5f levels of plutonium too high and the empty ones too low, which can close a gap, and then makes its magnetic order unreliable.", "r²SCAN can give a metal moments that are too large, or that the real one lacks, and can choose the wrong order."], "caution": "Some of these results are doubtful; see the notes after them.", "values": {"sites": {"Na1": {"Vzz_1e21_V_per_m2": 0.77, "asymmetry": 0.89, "isotope": "23Na", "quadrupole_coupling_size_MHz": 1.94, "highest_NQR_line_MHz": 1.09}, "Na2": {"Vzz_1e21_V_per_m2": -1.96, "asymmetry": 0.06, "isotope": "23Na", "quadrupole_coupling_size_MHz": 4.94, "highest_NQR_line_MHz": 2.47}, "Na3": {"Vzz_1e21_V_per_m2": 0.75, "asymmetry": 0.3, "isotope": "23Na", "quadrupole_coupling_size_MHz": 1.88, "highest_NQR_line_MHz": 0.955}, "Au": {"Vzz_1e21_V_per_m2": 6.68, "asymmetry": 0.39, "Vzz_axis": "at 90° to its shortest bond (to S)", "isotope": "197Au", "quadrupole_coupling_size_MHz": 88.3, "highest_NQR_line_MHz": 45.3}, "Pu1": {"Vzz_1e21_V_per_m2": null}, "Pu2": {"Vzz_1e21_V_per_m2": null}, "S1": {"Vzz_1e21_V_per_m2": 0.83, "asymmetry": 0.46, "isotope": "33S", "quadrupole_coupling_size_MHz": 1.4, "highest_NQR_line_MHz": 0.722}, "S2": {"Vzz_1e21_V_per_m2": 1.77, "asymmetry": 0.07, "isotope": "33S", "quadrupole_coupling_size_MHz": 2.97, "highest_NQR_line_MHz": 1.49}, "S3": {"Vzz_1e21_V_per_m2": 10.8, "asymmetry": 0.2, "isotope": "33S", "quadrupole_coupling_size_MHz": 18.1, "highest_NQR_line_MHz": 9.11}}}, "structure": {"cell": {"a": 14.239, "b": 7.827, "c": 7.988, "beta": 123.65}, "sites": [["Na", "2a", 0, 0, 0], ["Na", "2b", 0, 0.5, 0], ["Na", "4e", 0.25, 0.25, 0], ["Au", "2c", 0, 0, 0.5], ["Pu", "2d", 0, 0.5, 0.5], ["Pu", "4f", 0.25, 0.25, 0.5], ["S", "4i", 0.2623, 0, 0.2699], ["S", "4i", 0.2743, 0, 0.7574], ["S", "8j", 0.013, 0.2291, 0.2898]], "relaxed_in": "r²SCAN", "starting_structure": "a calculated one from the Alexandria database"}, "ground_state": {"method": "r²SCAN", "program": "dft", "energy_above_hull_meV_per_atom": 65, "magnetic_order": "ferromagnetic", "kind_of_order_is_decided_in_this_method": false}, "notes_on_the_results": {"notes": ["In 10²¹ V/m², Vzz comes out as +14.8 (asymmetry 0.22) at Pu1 and −20.3 (asymmetry 0.89) at Pu2. That isn't given as a value, since the f shell may be partly filled, and this calculation can't be relied on for which of its orbitals are filled.", "By Löwdin's projections in the DFT code, Au's d orbitals hold 9.53 electrons, and dxy + dx²−y² − (dxz + dyz)/2 − dz² is −0.32, with z along the axis of Vzz. These counts move charge from anions to cations, so they compare only between sites with like neighbours, and to about 0.03 electron. A positive imbalance makes Vzz more positive, but uneven p orbitals, which aren't counted, often outweigh it.", "The gradient at Au is less sure than the known error says. Those of linear gold(I) were 11 to 38% too small, and those of square-planar gold(III) up to 1.9 mm/s off, most of all where the measured one is near zero.", "At Na1, Na2, Na3, S1, S2 and S3, a coarser mesh of k-points may change the gradient by up to a quarter, or by 0.04 × 10²¹ V/m² where it is small.", "Where the asymmetry is near 1, Vzz's sign and axis say little.", "The remaining notes are on the crystal's structure and ground state.", "The ground state's moments on plutonium are the spins alone, without the orbital moments that spin–orbit coupling brings. The real moments on plutonium, and their order, may be quite different, or they may vanish.", "The magnetic order is undecided, since the lowest states are too close to rank with confidence.", "Spin–orbit coupling takes the ground state's density of states at the Fermi level from 0.35 to 0.47 per eV per atom."]}, "run_times": {"this_property": ["r²SCAN single point with electric field gradients (16 atoms, 8×8×8 k-mesh, spin-polarised): 5.3 min on 16 vCPUs (Intel Xeon).", "r²SCAN single point with electric field gradients on a coarser k-mesh as a check (16 atoms, 245 k-points, spin-polarised): 86 s on 16 vCPUs (Intel Xeon).", "r²SCAN single point (16 atoms, 576 k-points, spin-polarised): 7.6 min on 32 vCPUs (Intel Xeon).", "Together these used 5.8 vCPU-hours."]}}